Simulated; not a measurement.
{"formula": "HfZrFe", "space_group": "C2/m", "property": "electric field gradients and quadrupole couplings", "method": {"name": "r²SCAN", "program": "dft", "known_error": "In our tests on 74 crystals, none a known magnet or with a U, 83 quadrupole couplings lay typically 10% from the measured ones, but small ones can be far off, and in four salts with nearly degenerate d orbitals Fe's Mössbauer splittings were mostly 1.6 to 3 times too large."}, "notes": ["The gradients are for atoms at rest. Vzz is the tensor's principal value of largest size. A coupling is the size of eQVzz/h, for the isotope's tabulated quadrupole moment Q (Stone, IAEA, INDC(NDS)-0833, 2021).", "Spin–orbit coupling is left out, which can move the gradients at and beside Hf. In our tests it moved some heavy elements' by next to nothing, and Bi's in Bi₂Se₃ by over half.", "The gradients are those of the magnetic state, whose order, uneven filling of the orbitals or slight distortion can give a site a gradient or an asymmetry that the structure's symmetry forbids. Where it makes a site's atoms differ, the largest is given. An NQR line leaves out the hyperfine field of that order, which would split it.", "The remaining notes are on the crystal's structure and ground state.", "r²SCAN puts the magnetic metals Cr, Fe and Co too low in energy beside many of their compounds, so one that has been made can seem unstable, most of all where that element is among its competing phases.", "r²SCAN can give a metal moments that are too large, or that the real one lacks, and can choose the wrong order."], "caution": "Some of these results are doubtful; see the notes after them.", "values": {"sites": {"Hf": {"Vzz_1e21_V_per_m2": 2.83, "asymmetry": 0.47, "Vzz_axis": "at 77° to its shortest bond (to Fe)", "isotope": "177Hf", "quadrupole_coupling_size_MHz": 230, "highest_NQR_line_MHz": 48.2}, "Zr": {"Vzz_1e21_V_per_m2": 3.89, "asymmetry": 0.26, "isotope": "91Zr", "quadrupole_coupling_size_MHz": 16.6, "highest_NQR_line_MHz": 4.9}, "Fe": {"Vzz_1e21_V_per_m2": -4.21, "asymmetry": 0.36}}}, "structure": {"cell": {"a": 11.073, "b": 3.337, "c": 7.346, "beta": 123.96}, "sites": [["Hf", "4i", 0.1622, 0, 0.0695], ["Zr", "4i", 0.4121, 0, 0.6269], ["Fe", "4i", 0.1345, 0, 0.6807]], "relaxed_in": "r²SCAN", "starting_structure": "a calculated one from the Alexandria database"}, "ground_state": {"method": "r²SCAN", "program": "dft", "energy_above_hull_meV_per_atom": 148, "magnetic_order": "antiferromagnetic"}, "notes_on_the_results": {"notes": ["At Zr and Fe, a coarser mesh of k-points may change the gradient by up to a quarter, or by 0.04 × 10²¹ V/m² where it is small."]}, "run_times": {"this_property": ["r²SCAN single point with electric field gradients, 2 runs (12 atoms, spin-polarised): 4.2 min (378 k-points) and 7.2 min (840 k-points) on 16 vCPUs (Intel Xeon)."]}}